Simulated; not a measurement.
{"formula": "Ca5(PO4)3F", "space_group": "P6_3/m", "property": "relaxed structure and ground state", "method": {"name": "revPBE", "program": "dft", "in_general": "The crystal is relaxed with density functional theory in a plane-wave PAW code, using revPBE, a GGA functional, with spin. DFT starts from a learned potential's guess (PET-MAD or PET-OMat) where that lies near the starting structure, and from the starting structure too where the guess goes far. A few collinear magnetic orders are tried wherever a moment survives, and the relaxation keeps the starting symmetry unless such an order lowers it. All this is at 0 K, for perfectly ordered crystals, without zero-point energy, spin–orbit coupling, a Hubbard U or long-range dispersion forces."}, "structure": {"cell": {"a": 9.638, "c": 6.962}, "sites": [["Ca", "4f", "1/3", "2/3", 0.0014], ["Ca", "6h", -0.0042, 0.2434, 0.25], ["P", "6h", 0.3989, 0.3706, 0.25], ["O", "6h", 0.1555, 0.6668, 0.25], ["O", "6h", 0.5365, 0.1236, 0.25], ["O", "12i", 0.0814, 0.3404, 0.57], ["F", "2a", 0, 0, 0.25]], "relaxed_in": "revPBE", "starting_structure": "a measured one from the Crystallography Open Database", "before_relaxation": {"space_group": "P6_3/m", "cell": {"a": 9.372, "c": 6.883}, "sites": [["Ca", "4f", "1/3", "2/3", 0.0011], ["Ca", "6h", 0.0071, 0.249, 0.25], ["P", "6h", 0.3984, 0.369, 0.25], ["O", "6h", 0.1575, 0.6731, 0.25], ["O", "6h", 0.5335, 0.1211, 0.25], ["O", "12i", 0.084, 0.3411, 0.5708], ["F", "2a", 0, 0, 0.25]]}}, "values": {"volume_Å3_per_atom": 13.33, "density_g_per_cm3": 2.99, "formation_energy_eV_per_atom": -2.834, "band_gap_eV": 5.54, "least_direct_gap_eV": 5.57, "magnetic_order": "none"}, "measured": ["Measured at an unlisted temperature: a = 9.372 Å and c = 6.883 Å (source paper unknown; COD 2104755). The relaxed volume is 7.0% larger. In the measured cell, the relaxed fractional coordinates put every atom within 0.10 Å of its measured place."], "notes_on_the_results": {"notes": ["Relaxed Ca₅(PO₄)₃F: space group P6_3/m, 42 atoms in the primitive cell, 13.33 Å³ per atom, 2.99 g/cm³", "Neighbours: Ca1 has 9 O (3 at 2.44, 3 at 2.49 and 3 at 2.90 Å). Ca2 has 1 F at 2.37 Å and 6 O (5 at 2.40 to 2.49 and 1 at 2.91 Å) [distorted CaFO₆ pentagonal bipyramid; 3 more O at 3.48 to 3.57 Å]. P has 4 O (1 at 1.55, 2 at 1.56 and 1 at 1.57 Å). O1 and O3 have 1 P at 1.55 to 1.56 Å and 3 Ca (2 at 2.40 to 2.49 and 1 at 2.90 to 2.91 Å). O2 has 1 P at 1.57 Å and 3 Ca (1 at 2.42 and 2 at 2.49 Å). F has 3 Ca at 2.37 Å. The shortest Ca–P distance is 3.07 Å and Ca–Ca 3.46 Å.", "Formation energy: −2.834 eV per atom, from fcc Ca (space group Fm-3m), black P (space group Cmce; measured enthalpies start from red P or else from white P, which lies higher), O₂ molecules and F₂ molecules.", "Magnetism: no moments survive from a start with parallel spins.", "Band gap (revPBE): 5.54 eV, indirect, from a point near k = (0.2, 0.13, 0) to Γ. At their nearest, the two edges' k-points lie 0.22 Å⁻¹ apart. The least direct gap is 5.57 eV, at Γ. Here k is in the reciprocal axes of the conventional cell."]}, "run_times": {"this_calculation": ["The learned potential PET-MAD, first guess at the structure, which DFT may not use (42 atoms): 18 s on 4 vCPUs (Intel Xeon).", "revPBE single point (42 atoms, 36 k-points, spin-polarised): 25 s on 4 vCPUs (AMD EPYC).", "revPBE single point (42 atoms, 96 k-points): 8 s on 16 vCPUs (AMD EPYC).", "revPBE relaxation (42 atoms, 36 k-points, 7 steps): 29 s on 16 vCPUs (Intel Xeon).", "revPBE single point with band energies, 2 runs (42 atoms, 36 k-points): 9 s (bands at 17 k-points) and 15 s (bands at 49 k-points) on 16 vCPUs (AMD EPYC).", "Together these used 19 vCPU-minutes."]}}